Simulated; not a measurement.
{"formula": "Ca2AlRuO6", "space_group": "C2/m", "property": "electronic permittivity and Born charges", "method": {"name": "HSE06 perturbation theory, with the ions held, on the structure from r²SCAN, in its magnetic order", "program": "dft", "known_error": "In our tests of HSE06 on 15 magnetic insulators, beside four in which it gave no value or didn't finish, the electronic permittivity was typically 6% from the measured one, and no crystal's mean error was much over 10%, except in two compounds of Eu, whose values were 20 and 51% too high, but no tested crystal had a moment on a 4d or 5d metal."}, "notes": ["The indices and the reflectance, at normal incidence, hold well below the gap and above the vibrations, and the polarisability is by Clausius and Mossotti's relation. A single permittivity is a mean over directions, and the single index and the reflectance follow from the mean electronic permittivity. The principal indices are listed lowest first, and the birefringence is their spread.", "Tensors have x along a and y in the plane of a and b, and a Born tensor is that of the atom at its site's listed position, with a row for each direction of the field. An element's sites are numbered in the structure's order.", "The structure's stability wasn't tested in HSE06.", "The remaining notes are on the crystal's structure and ground state.", "r²SCAN can choose the wrong magnetic order, or give one to a crystal that really has none."], "caution": "Some of these results are doubtful; see the notes after them.", "structure": {"cell": {"a": 9.217, "b": 5.326, "c": 5.368, "beta": 125.58}, "sites": [["Ca", "4i", 0.2506, 0, 0.76], ["Al", "2a", 0, 0, 0], ["Ru", "2d", 0, 0.5, 0.5], ["O", "4i", 0.2467, 0, 0.3251], ["O", "8j", 0.0424, 0.2467, 0.7958]], "relaxed_in": "r²SCAN", "starting_structure": "a calculated one from the Alexandria database"}, "values": {"electronic_permittivity": 5.16, "refractive_index": 2.27, "principal_refractive_indices": [2.263, 2.274, 2.279], "birefringence": 0.016, "reflectance_below_the_gap": 0.151, "electronic_polarisability_Å3_per_formula_unit": 14.9, "electronic_permittivity_tensor": [[5.13, 0, 0.03], [0, 5.17, 0], [0.03, 0, 5.18]], "born_charges_e": [{"site": "Ca", "mean": 2.46, "tensor": [[2.42, 0, -0.22], [0, 2.45, 0], [0.09, 0, 2.51]]}, {"site": "Al", "mean": 4.57, "tensor": [[4.58, 0, 0.76], [0, 4.6, 0], [-0.8, 0, 4.53]]}, {"site": "Ru", "mean": 5.81, "tensor": [[5.77, 0, -0.2], [0, 5.69, 0], [0.32, 0, 5.97]]}, {"site": "O1", "mean": -2.55, "tensor": [[-3.73, 0, -0.82], [0, -1.7, 0], [-0.81, 0, -2.24]]}, {"site": "O2", "mean": -2.55, "tensor": [[-1.93, -0.45, 0.38], [-0.42, -2.95, 1.12], [0.48, 0.99, -2.76]]}]}, "ground_state": {"method": "r²SCAN", "program": "dft", "energy_above_hull_meV_per_atom": 0, "magnetic_order": "antiferromagnetic"}, "notes_on_the_results": {"notes": ["Where the gap without exact exchange is narrow or closed, as it is here, HSE06's electronic permittivity can be far off.", "The remaining notes are on the crystal's structure and ground state.", "In rougher runs, whose k-points may differ, another magnetic order lies only 1.7 meV per Ru above the one that is given, and has a gap in r²SCAN that is about 0.4 eV narrower.", "Without a U, the gap in r²SCAN of a compound with moments on an open d shell can be several times too narrow.", "The ground state leaves out spin–orbit coupling, which is strong on Ru, and can change or remove the moments, and with them the order and any gap."]}, "run_times": {"this_property": ["HSE06 single point (40 atoms, 16 k-points, spin-polarised): 51 s on 16 vCPUs (AMD EPYC).", "HSE06 DFPT permittivity and Born charges with their ground state (40 atoms, 16 k-points, further k-points of its own for the field's response, spin-polarised): 8.0 min on 32 vCPUs (AMD EPYC).", "Together these used 4.5 vCPU-hours."]}}